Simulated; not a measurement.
{"material": "Fd-3m ScNi₂(110) on R-3m Bi(01-12)", "family": "joints between two conductors", "design": {"substrate": "Bi", "film": "ScNi2", "fit": 1}, "method": "One abrupt interface between two stoichiometric slabs in vacuum, at 0 K, with the film strained to the substrate. Each crystal was relaxed beforehand in r²SCAN+rVV10 in VASP. The learned potential PET-MAD ranked its faces and endings, and with D3 chose the arrangement, and but for a ferromagnet set the film's thinning and inner displacements and each slab's far face, which DFT holds as they are. r²SCAN+rVV10 in our DFT code (PAW, 480 eV, dipole correction) relaxed up to 6 Å on each side of the interface, and the same atoms of each slab alone, for up to three pairs of endings. The values are those of the pair with the highest work of separation less what its two cuts cost in the potential.", "check_against_measurements": {"summary": "The works were compared with published values for 30 pairs. The 6 pairs of solid elements, whose values rest on estimated surface energies, were 0.27 J/m² off (root mean square), but the 24 of a metal on a carbide, nitride or boride, mostly measured as liquid drops and then raised by 28% (the median by which the solid metals' calculated surface energies exceed their liquids' measured surface tensions), were 1.3 J/m² too high on average, and their differences hardly beat predicting none (1.15 against 1.26 J/m²). The work functions of 41 faces, nearly all of elements, were 0.31 eV off, and 0.11 eV too low on average. Works between other compounds, and the distance, are unchecked. About a fifth of the library was added after this comparison: most of its magnets, ordered alloys and semimetals, every crystal of over 24 atoms, and those with Pr, Nd or a noble gas.", "properties": {"work of separation": {"bar": "missed, with an error in a change of 1.18 J/m², against a bar of 0.45 and 1.44 for predicting no change", "least_change_taken_as_resolved": "1.45 J/m²"}, "contact potential": {"bar": "missed, with an error in a change of 0.41 eV, against a bar of 0.30 and 0.82 for predicting no change", "least_change_taken_as_resolved": "0.45 eV"}}}, "warnings": ["Nothing tests whether the two crystals would react, or whether this interface could be grown. Other faces, endings or oxygen contents can give very different values."], "caution": "Some of these results are doubtful; see the notes after them.", "substrate": {"formula": "Bi", "space_group": "R-3m", "lattice_lengths_A": [4.524, 4.524, 12.052], "face": "(01-12)", "cells_in_the_ending": 1, "outer_planes_before_relaxing": "Bi₂, Bi₂ at 3.4 Å", "bare_work_function_eV": 4.04}, "film": {"formula": "ScNi2", "space_group": "Fd-3m", "lattice_lengths_A": [6.838, 6.838, 6.838], "face": "(110)", "cells_in_the_ending": 1, "outer_planes_before_relaxing": "Ni₂, Sc₂Ni₂ at 1.2 Å, Ni₂ at 2.4 Å", "bare_work_function_eV": 4.25}, "fit": "2 cells of ScNi₂(110) on 3 of Bi(01-12), with [1-10] along [01-1-1], in 65.0 Å² and 84 atoms; the film is strained by −0.8% and −0.9% in the plane and +0.8% along its normal", "values": {"work_of_separation_J_per_m2": 2.22, "shortest_distance_across_A": 2.56, "contact_potential_eV": 0.21}, "standard_errors": {}, "definitions": {"work_of_separation_J_per_m2": "The energy to part the interface into two relaxed slabs, with the film still strained.", "shortest_distance_across_A": "The shortest distance between an atom of the substrate and one of the film.", "contact_potential_eV": "The film's work function less the substrate's, on the bare faces that join."}, "search": ["the learned potential PET-MAD, with D3's dispersion, relaxed 30 placings of 3 pairs of endings, and has a work of separation of 2.29 J/m² for this one", "Bi ends, before relaxing and in one cell of its face, in Bi₂, Bi₂ at 3.4 Å", "ScNi₂ ends, before relaxing and in one cell of its face, in Ni₂, Sc₂Ni₂ at 1.2 Å, Ni₂ at 2.4 Å"], "other_endings": ["in the same DFT with ScNi₂ ending in Ni, Sc₂Ni₂ at 1.2 Å, Ni₂ at 2.4 Å, which ranks 0.20 J/m² behind: contact potential +0.02 eV and work of separation 2.00 J/m²", "in the same DFT with ScNi₂ ending in Sc₂Ni₂, Ni₂ at 1.2 Å, Sc₂Ni₂ at 2.4 Å, which ranks 0.33 J/m² behind: contact potential −0.40 eV and work of separation 1.88 J/m²"], "bonding": "shortest distance across 2.56 Å (Ni–Bi, the film's atom first); contacts within 1.17 times their covalent radii and 0.7 Å of both atoms' shortest: Ni–Bi 18.5 per nm² at 2.56–2.82 Å, Sc–Bi 7.7 per nm² at 3.12–3.27 Å", "structure": {"cell_A": [[0.0, 4.792, 0.0], [-13.571, 0.0, 0.0], [0.0, 0.0, 35.84]], "symbols": "Bi Bi Bi Bi Bi Bi Bi Bi Bi Bi Bi Bi Bi Bi Bi Bi Bi Bi Bi Bi Bi Bi Bi Bi Sc Sc Ni Ni Ni Ni Sc Sc Ni Ni Ni Ni Sc Sc Ni Ni Ni Ni Sc Sc Ni Ni Ni Ni Sc Sc Ni Ni Ni Ni Sc Sc Ni Ni Ni Ni Sc Sc Ni Ni Ni Ni Sc Sc Ni Ni Ni Ni Sc Sc Ni Ni Ni Ni Sc Sc Ni Ni Ni Ni", "substrate_atoms": 24, "positions_from_the_learned_potential_A": [[-9.06, 3.03, 6.83], [-6.79, 0.26, 6.89], [-6.79, 0.55, 9.94], [-9.05, 2.61, 9.9], [-4.52, 2.92, 13.17], [-6.7, 0.21, 13.36], [-6.88, 0.03, 16.76], [-8.85, 2.34, 16.2], [-4.53, 3.03, 6.83], [-2.27, 0.26, 6.89], [-2.27, 0.55, 9.94], [-4.53, 2.61, 9.9], [-13.49, 2.92, 13.31], [-2.22, 0.12, 13.15], [-2.07, 0.75, 16.21], [-4.28, 2.84, 16.5], [-0.01, 3.03, 6.83], [-11.32, 0.26, 6.89], [-11.32, 0.55, 9.94], [-0.01, 2.61, 9.9], [-9.01, 3.01, 13.14], [-11.3, 0.21, 13.2], [-11.06, 0.25, 16.51], [-0.1, 3.05, 16.76], [-3.08, 1.54, 29.01], [-5.05, 3.93, 29.01], [-7.46, 0.33, 28.82], [-7.46, 2.73, 28.82], [-2.49, 3.93, 27.98], [-5.64, 1.53, 27.98], [-6.62, 3.93, 26.59], [-8.3, 1.54, 26.59], [-4.06, 2.73, 26.68], [-4.06, 0.34, 26.68], [-5.75, 1.53, 25.46], [-2.38, 3.93, 25.47], [-3.21, 1.54, 24.25], [-4.92, 3.93, 24.25], [-7.46, 0.34, 24.25], [-7.46, 2.73, 24.25], [-2.36, 3.93, 23.05], [-5.75, 1.53, 23.08], [-6.62, 3.95, 21.82], [-8.34, 1.56, 21.8], [-4.06, 2.73, 21.86], [-4.07, 0.34, 21.84], [-5.74, 1.57, 20.69], [-2.42, 3.91, 20.61], [-3.1, 1.57, 19.23], [-4.95, 4.0, 19.36], [-7.44, 0.37, 19.48], [-7.45, 2.77, 19.5], [-2.39, 3.94, 18.21], [-5.65, 1.63, 18.36], [-9.87, 1.54, 29.01], [-11.84, 3.93, 29.01], [-0.67, 0.33, 28.82], [-0.67, 2.73, 28.82], [-9.28, 3.93, 27.98], [-12.43, 1.53, 27.98], [-13.4, 3.93, 26.59], [-1.51, 1.54, 26.59], [-10.85, 2.73, 26.68], [-10.85, 0.34, 26.68], [-12.53, 1.53, 25.46], [-9.16, 3.93, 25.47], [-9.99, 1.54, 24.25], [-11.71, 3.93, 24.25], [-0.67, 0.34, 24.25], [-0.67, 2.73, 24.25], [-9.15, 3.93, 23.05], [-12.54, 1.54, 23.08], [-13.4, 3.92, 21.82], [-1.55, 1.52, 21.8], [-10.85, 2.73, 21.84], [-10.85, 0.34, 21.86], [-12.53, 1.51, 20.69], [-9.21, 3.96, 20.61], [-9.88, 1.52, 19.23], [-11.74, 3.88, 19.36], [-0.67, 0.32, 19.5], [-0.65, 2.72, 19.48], [-9.17, 3.94, 18.21], [-12.43, 1.46, 18.36]], "relaxed_positions_A": [[-9.06, 3.03, 6.83], [-6.79, 0.26, 6.89], [-6.79, 0.55, 9.94], [-9.05, 2.61, 9.9], [-4.56, 2.91, 13.13], [-6.73, 0.22, 13.3], [-6.92, 0.11, 16.77], [-8.96, 2.34, 16.2], [-4.53, 3.03, 6.83], [-2.27, 0.26, 6.89], [-2.27, 0.55, 9.94], [-4.53, 2.61, 9.9], [-13.52, 2.92, 13.25], [-2.26, 0.11, 13.13], [-2.17, 0.75, 16.22], [-4.31, 2.88, 16.55], [-0.01, 3.03, 6.83], [-11.32, 0.26, 6.89], [-11.32, 0.55, 9.94], [-0.01, 2.61, 9.9], [-9.04, 3.03, 13.1], [-11.34, 0.23, 13.17], [-11.09, 0.2, 16.56], [-0.13, 2.98, 16.77], [-3.06, 1.54, 29.06], [-5.04, 3.94, 29.06], [-7.44, 0.34, 28.86], [-7.44, 2.74, 28.87], [-2.47, 3.93, 28.03], [-5.63, 1.54, 28.03], [-6.6, 3.94, 26.64], [-8.28, 1.54, 26.64], [-4.05, 2.74, 26.72], [-4.05, 0.34, 26.72], [-5.73, 1.54, 25.51], [-2.36, 3.94, 25.51], [-3.19, 1.54, 24.3], [-4.91, 3.94, 24.3], [-7.44, 0.34, 24.3], [-7.44, 2.74, 24.3], [-2.35, 3.93, 23.08], [-5.73, 1.54, 23.11], [-6.6, 3.95, 21.87], [-8.33, 1.55, 21.85], [-4.05, 2.74, 21.88], [-4.05, 0.35, 21.87], [-5.72, 1.57, 20.72], [-2.4, 3.91, 20.63], [-3.07, 1.55, 19.26], [-4.94, 4.0, 19.4], [-7.41, 0.36, 19.52], [-7.43, 2.76, 19.56], [-2.35, 3.93, 18.23], [-5.65, 1.62, 18.39], [-9.85, 1.54, 29.06], [-11.82, 3.94, 29.06], [-0.66, 0.34, 28.86], [-0.66, 2.74, 28.87], [-9.26, 3.93, 28.03], [-12.42, 1.54, 28.03], [-13.39, 3.94, 26.64], [-1.5, 1.54, 26.64], [-10.83, 2.74, 26.72], [-10.83, 0.34, 26.72], [-12.52, 1.54, 25.51], [-9.15, 3.94, 25.51], [-9.98, 1.54, 24.3], [-11.69, 3.94, 24.3], [-0.66, 0.34, 24.3], [-0.66, 2.74, 24.3], [-9.14, 3.94, 23.08], [-12.52, 1.54, 23.11], [-13.38, 3.92, 21.87], [-1.54, 1.52, 21.85], [-10.83, 2.73, 21.87], [-10.84, 0.33, 21.88], [-12.51, 1.51, 20.72], [-9.18, 3.96, 20.63], [-9.85, 1.53, 19.25], [-11.72, 3.87, 19.4], [-0.65, 0.32, 19.56], [-0.63, 2.72, 19.52], [-9.13, 3.94, 18.23], [-12.43, 1.46, 18.39]], "largest_force_eV_per_A": 0.015}, "notes_on_the_results": {"known_limit": "So thin a slab of Bi(01-12) tends to pair its four planes into two bilayers, and then lacks the bulk's interior. Where a line on other endings gives only their values, their warnings weren't printed. Such an ending may have a field, charge in its bands, next to no gap or rearranged atoms, as about half of those in a test of junctions did."}, "run_times": ["structure search with the learned potential PET-MAD and D3 (84 atoms): 174 s on 16 vCPUs (AMD EPYC).", "r²SCAN+rVV10 relaxation of a slab in our DFT code, 7 runs (24 to 84 atoms): 39 to 475 s each on 16 vCPUs (AMD EPYC, Intel Xeon).", "r²SCAN+rVV10 single point of a slab in our DFT code, 7 runs (24 to 84 atoms): 32 to 435 s each on 16 vCPUs (AMD EPYC, Intel Xeon)."]}